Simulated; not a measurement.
{"formula": "HfSiO4", "space_group": "I4_1/amd", "property": "point defect", "of": {"defect": "interstitial H"}, "method": {"name": "DD-RSH-CAM supercell at one k-point, with the atoms relaxed from where r²SCAN left them after a search in PBEsol, and corrected for its size, with r²SCAN's changes of energy in a larger supercell of 252 atoms", "program": "VASP 6.6.1, with our DFT code for the band gap and the permittivities, and pydefect 0.10.1 for the correction", "known_error": "Hydrogen's levels were 0.13 eV from measured ones on average in eight semiconductors, though in wide gaps it came out deep where a shallow state is also seen; those tests had no larger supercell and no relaxation in the hybrid."}, "notes": ["Charges from +1 to −1 were calculated, in a supercell of 96 atoms whose images lie 11.1 Å apart. There, at one mean-value k-point, away from Γ, VASP relaxed twelve defect structures with PBEsol, and then, with r²SCAN, the best at each charge that the defect held. A relaxation stops, often at its first step in the second functional, once it is predicted to gain under 4 meV more in the first or 8 meV in the second, and that gain is counted. One that runs out of steps may have up to 50 meV left. The size correction (after Kumagai and Oba) uses a static permittivity of 11.6.", "Only its likeliest places were calculated, so a lower one may have been missed. Only the nearest neighbours are listed, so longer bonds may be left out.", "The remaining notes are on the crystal's structure and ground state.", "The gap in r²SCAN is typically 20 to 30% too narrow, by our tests."], "values": {"host_band_gap_eV": 8.92, "stable_charges": [1, -1], "transition_levels": [{"charges": "+1/-1", "above_valence_band_eV": 5.89, "below_conduction_band_eV": 3.03}]}, "structure": {"origin_choice": 2, "cell": {"a": 6.582, "c": 5.971}, "sites": [["Hf", "4a", 0, 0.75, 0.125], ["Si", "4b", 0, 0.25, 0.375], ["O", "16h", 0, 0.0654, 0.1949]], "relaxed_in": "r²SCAN", "starting_structure": "a measured one from the Crystallography Open Database"}, "ground_state": {"method": "r²SCAN", "program": "our DFT code", "energy_above_hull_meV_per_atom": 0, "magnetic_order": "none"}, "notes_on_the_results": {"notes": ["VASP then relaxed the perfect cell and three of the defect's structures in DD-RSH-CAM, on the same lattice. The perfect cell's atoms moved by up to 0.01 Å, which gained 0.12 eV, and the defect's structures were given the same moves beforehand. The valence-band top is the perfect cell's highest level, moved by r²SCAN's step from its k-point to the true top. The gap of 8.92 eV is DD-RSH-CAM's by our DFT code on r²SCAN's structure, less the 0.03 eV by which relaxing narrowed it at the cell's k-point. These values leave out spin–orbit coupling, which hardly changes the ground state's gap. DD-RSH-CAM's share of exact exchange falls from 100% at short range to 27% at long range, which is the inverse of the crystal's electronic permittivity, and is half way between at 0.3 Å. Where a band edge is made of d levels whose shell isn't full, DD-RSH-CAM's gap can be far too wide: by 1 to 3 eV in the monoxides from MnO to NiO (Liu et al., 2020, J. Phys.: Condens. Matter 32, 015502). In our tests it is 0.7 eV too wide in TiO₂, whose shell is empty, and in LiCoO₂, whose cobalt has no moment, it is 6.5 eV where HSE06 gives 4.2.", "With r²SCAN, VASP also relaxed the states that are stable or nearly so in a larger supercell, of 252 atoms whose images lie 14.5 Å apart, and corrected them likewise. That changed their energies by 0.00 eV at +1, −0.01 eV at 0 and −0.02 eV at −1. DD-RSH-CAM wasn't run in that cell, and its energies at those charges are given the same changes.", "As the Fermi level rises through the gap, the defect's charge goes from +1 to −1. (+1/−1) lies 5.89 eV above the valence-band top and 3.03 eV below the conduction-band bottom. It takes more than one electron at once (negative U), and there the charge 0 lies 1.47 eV higher.", "Counting from the valence-band top, the study from r²SCAN's energies, in HSE06's gap of 7.2 eV, has (+1/−1) at 4.61 eV. That puts (+1/−1) 2.64 eV below HSE06's conduction-band bottom.", "At a charge of +1, it has 1 O at 0.99 Å. At a charge of −1, it has 2 Si at 1.61 Å.", "The defect's own relaxation in DD-RSH-CAM gained 0.05 eV at +1, 0.01 eV at 0 and 0.01 eV at −1.", "From H₂ gas at 1000 K and 1 bar, whatever else that would form, H⁺ costs −3.15 eV with the Fermi level at the valence-band top."]}, "run_times": {"this_property": ["Our DFT code, r²SCAN DFPT permittivity and Born charges with their ground state (12 atoms, 4×4×4 k-mesh, further k-points of its own for the field's response): 7 s on 4 vCPUs (AMD EPYC 9R45).", "Our DFT code, RPA@r²SCAN dielectric matrix at one q-point with its ground state (12 atoms, 4 k-points, 1,161 empty bands, 150 eV screening cutoff): 13 s on 16 vCPUs (AMD EPYC).", "Our DFT code, DD-RSH-CAM single point (12 atoms, 45 k-points): 21 s on 16 vCPUs (AMD EPYC).", "Our DFT code, DD-RSH-CAM's screened stand-in single point with band energies (12 atoms, 45 k-points, bands at 6 k-points): 49 s on 16 vCPUs (AMD EPYC).", "Our DFT code, r²SCAN single point (12 atoms, 4×4×4 k-mesh): 4 s on 4 vCPUs (AMD EPYC 9R45).", "Our DFT code, HSE06 single point with band energies (12 atoms, 45 k-points, bands at 6 k-points): 41 s on 16 vCPUs (AMD EPYC).", "Our DFT code, r²SCAN single point with band energies (12 atoms, 192 k-points, bands at 4 k-points): 10 s on 4 vCPUs (AMD EPYC).", "Our DFT code, r²SCAN DFPT Γ-point phonons, permittivity and Born charges with their ground state (12 atoms, 4×4×4 k-mesh, further k-points of its own for the field's response): 31 s on 4 vCPUs (AMD EPYC 9R45).", "pydefect, finite-size charge corrections, 16 runs: 2 to 3 s each on 4 vCPUs, summing to 43 s.", "Its runs, timed or not, include those on the perfect crystal, and the semilocal search for the defect's structures."]}}